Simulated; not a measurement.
{"material": "TiRe on Ge(001)", "family": "metallic compounds on silicon and germanium", "design": {"semiconductor": "Ge", "face": "(001)", "contact": "TiRe"}, "name": "TiRe on Ge(001)", "semiconductor": "Ge", "semiconductor_face": "(001)", "contact": "TiRe", "contact_structure": "relaxed from COD 1523516", "contact_space_group": "Pm-3m", "spin": "none, so any magnetic order is left out", "terminating_element": null, "segregated_element": null, "method": "Periodic cells of alternating semiconductor and contact, each with two interfaces and its own orientation of the contact, which takes the strain. The learned potential PET-MAD chose each cell's endings and arrangement. Our DFT code then relaxed all but the semiconductor's middle in r²SCAN (PAW, 480 eV). A barrier joins r²SCAN's Fermi level to the bulk's HSE06 band edges through the electrostatic potential in that middle, with spin–orbit coupling in the valence edge. It and the interface energy are means of the cell's two interfaces. The interface energy is against the bulk semiconductor and the strained contact, whose strain energy is the learned potential's, at the chemical potentials given, which are in the middle of any range that is left free, and against the pure element for any added atoms. That with no reservoir has each cell at the potentials that favour it least, of those that the two crystals allow. A relaxation has settled once its forces are under 0.12 eV/Å and the next step promises under 0.03 eV, or once they are under 0.35 eV/Å and two steps have gained under 0.03 eV.", "check_against_measurements": {"summary": "This method failed its comparison with measurements on such contacts. Against published barriers of 12 compound contacts on Si and Ge, half of them sputtered nitrides and most with one reading, it was 0.30 eV off (root mean square). The difference between two contacts was 0.36 eV off, which is worse than the 0.26 eV of predicting none, and had the right sign in only 7 of 18 pairs that differ by 0.2 eV or more. Three of the nitrides, including the worst miss, had an amorphous layer at the interface, which the calculation lacks, but it fails without them too. SiGe and interface energies are unchecked. So these values are this method's, and aren't known to be a real contact's.", "properties": {}}, "known_limit": "In the comparison with measurements, six of the seven contacts on Ge whose electron barriers were calculated under 0.35 eV measure 0.49 to 0.60 eV. So a low calculated electron barrier on Ge, or a high one for holes, is probably not a real contact's.", "notes": ["every interface is clean and at 0 K; the search lets the outer 3 to 4 Å of each crystal mix, which for a reactive metal can take up most or all of the contact, as that may be only 11 Å thick", "the search is short and can miss the lowest arrangement, and the barriers have no image lowering or band bending", "the k-mesh is shifted to leave out the zone's centre, so states at a band's very edge aren't sampled; a negative barrier means that the Fermi level lies in the band, and its size is rough", "VASP supplied the band edges' small steps from the k-mesh to the true extrema, and the spin–orbit shift"], "caution": "Some of these results are doubtful; see the notes after them.", "electron_barrier_eV": 0.5, "hole_barrier_eV": 0.15, "hse06_band_gap_eV": 0.65, "interface_energy_J_per_m2": 0.49, "interface_energy_with_no_reservoir_J_per_m2": 0.86, "values_are": "means over the cells", "cells_without_a_result": 0, "barrier_standard_error_eV": 0.11, "barrier_standard_error_is": "from the difference between a cell's two interfaces", "chemical_potentials_against_the_elements_eV": {"Ge": 0.0, "Ti": -0.44, "Re": -0.44}, "cells": [{"contact_face": "(100)", "contact_strains_percent": [2.2, 2.2], "area_angstrom2": 80.5, "formula": "Ge73Re32Ti42", "electron_barrier_eV": 0.54, "hole_barrier_eV": 0.12, "interface_energy_J_per_m2": 0.29, "rough_electron_barriers_at_the_semiconductors_upper_and_lower_faces_from_the_field_in_its_middle_eV": [0.85, 0.22], "depth_of_the_deepest_atom_whose_bonding_differs_from_the_bulks_angstrom": 5.7, "k_mesh": [4, 4, 1], "largest_force_eV_per_angstrom": 0.067, "relaxation_settled": true, "thickest_mixed_layer_angstrom": 2.2, "contact_atoms": 74, "contact_atoms_over_3.6_angstrom_from_the_semiconductors": 40, "structure_from_the_learned_potential": {"lattice_angstrom": [[4.013, 8.027, 0.0], [-8.027, 4.013, 0.0], [1.437, 3.418, 33.965]], "species": ["Ti", "Ti", "Ti", "Ti", "Ti", "Ti", "Ti", "Ti", "Re", "Re", "Re", "Re", "Re", "Re", "Re", "Re", "Ti", "Ti", "Ti", "Ti", "Ti", "Ti", "Ti", "Ti", "Ge", "Ge", "Ge", "Ge", "Ge", "Ge", "Ge", "Ge", "Ge", "Ge", "Ti", "Ge", "Ge", "Ge", "Ge", "Ge", "Ge", "Ge", "Ge", "Ge", "Ge", "Ge", "Ge", "Ge", "Ge", "Ge", "Ge", "Ge", "Ge", "Ge", "Ge", "Ge", "Ge", "Ge", "Ge", "Ge", "Ge", "Ge", "Ge", "Ge", "Ge", "Ge", "Ge", "Ge", "Ge", "Ge", "Ge", "Ge", "Ge", "Ge", "Ge", "Ge", "Ge", "Ge", "Ge", "Ge", "Ge", "Ge", "Ge", "Ge", "Ge", "Ge", "Ge", "Ge", "Ge", "Ge", "Ti", "Ge", "Ge", "Ge", "Ge", "Ge", "Ge", "Ge", "Ge", "Ti", "Ti", "Ti", "Ti", "Ti", "Ti", "Ti", "Ti", "Re", "Re", "Re", "Re", "Re", "Re", "Re", "Re", "Ti", "Ti", "Ti", "Ti", "Ti", "Ti", "Ti", "Ti", "Re", "Re", "Re", "Re", "Re", "Re", "Re", "Re", "Ti", "Ti", "Ti", "Ti", "Ti", "Ti", "Ti", "Ti", "Re", "Re", "Re", "Re", "Re", "Re", "Re", "Re"], "cartesian_positions_angstrom": [[-2.402, 5.568, -13.827], [-1.391, 2.555, -13.846], [-0.392, 9.583, -13.837], [-3.4, 8.575, -13.833], [0.612, 6.566, -13.838], [3.63, 7.571, -13.829], [1.619, 3.554, -13.826], [-5.406, 4.563, -13.796], [-3.404, 3.564, -12.24], [-0.387, 4.564, -12.268], [-2.385, 10.584, -12.236], [2.616, 5.564, -12.243], [-1.397, 7.576, -12.243], [1.614, 8.565, -12.252], [-4.418, 6.556, -12.216], [0.629, 1.547, -12.23], [-2.393, 5.579, -10.83], [-1.402, 2.544, -10.88], [-0.35, 9.561, -10.857], [0.594, 6.585, -10.836], [-3.426, 8.554, -10.848], [3.616, 7.572, -10.834], [1.624, 3.57, -10.828], [-5.397, 4.533, -10.706], [-2.439, 10.427, -9.497], [2.565, 5.646, -9.425], [-3.308, 3.542, -9.39], [-0.424, 4.581, -9.458], [0.549, 1.606, -9.469], [-4.346, 6.562, -9.372], [-1.46, 7.597, -9.323], [1.668, 8.57, -9.271], [-8.299, 4.096, -7.196], [-4.936, 8.404, -7.322], [-6.036, 6.115, -7.388], [0.038, 8.011, -7.322], [-5.736, 3.566, -7.514], [-0.166, 4.048, -7.008], [-2.847, 3.921, -6.951], [-0.042, 10.035, -5.837], [-3.913, 5.98, -5.835], [-4.031, 10.102, -5.712], [-0.029, 1.964, -5.603], [0.026, 6.09, -5.693], [2.007, 6.02, -4.257], [-2.007, 2.007, -4.257], [-2.007, 6.02, -4.257], [-2.007, 10.033, -4.257], [-6.02, 6.02, -4.257], [2.007, 8.027, -2.838], [-2.007, 4.013, -2.838], [-2.007, 8.027, -2.838], [-6.02, 4.013, -2.838], [-6.02, 8.027, -2.838], [-4.013, 8.027, -1.419], [0.0, 0.0, -1.419], [0.0, 4.013, -1.419], [0.0, 8.027, -1.419], [-4.013, 4.013, -1.419], [-4.013, 10.033, 0.0], [0.0, 2.007, 0.0], [0.0, 6.02, 0.0], [0.0, 10.033, 0.0], [-4.013, 6.02, 0.0], [-2.007, 6.02, 1.419], [-2.007, 10.033, 1.419], [-6.02, 6.02, 1.419], [2.007, 6.02, 1.419], [-2.007, 2.007, 1.419], [-2.007, 8.027, 2.838], [-6.02, 4.013, 2.838], [-6.02, 8.027, 2.838], [2.007, 8.027, 2.838], [-2.007, 4.013, 2.838], [0.0, 4.013, 4.257], [0.0, 8.027, 4.257], [-4.013, 4.013, 4.257], [-4.013, 8.027, 4.257], [0.0, 0.0, 4.257], [0.021, 6.023, 5.736], [-0.031, 10.024, 5.711], [-4.008, 6.035, 5.703], [-4.07, 9.977, 5.711], [-0.034, 2.055, 5.703], [-1.951, 6.879, 7.038], [-6.005, 6.644, 7.033], [1.993, 5.224, 7.073], [-2.097, 9.45, 7.082], [-2.064, 2.436, 7.128], [2.592, 8.191, 7.98], [-2.911, 4.735, 8.253], [-2.867, 10.017, 9.524], [-5.076, 6.039, 9.452], [2.025, 5.106, 9.607], [-4.058, 2.888, 9.688], [0.202, 1.041, 9.666], [-0.904, 4.015, 9.695], [-2.014, 6.945, 9.715], [0.921, 7.91, 9.743], [-1.956, 1.953, 11.026], [3.103, 7.016, 11.03], [1.074, 3.038, 11.072], [-3.998, 8.031, 11.044], [-0.994, 8.964, 11.112], [-5.968, 3.981, 11.105], [-3.009, 4.963, 11.105], [0.036, 5.981, 11.158], [0.042, 0.976, 12.472], [-4.985, 5.999, 12.492], [-3.973, 2.96, 12.496], [-0.972, 3.968, 12.496], [1.056, 7.995, 12.5], [-2.969, 10.0, 12.499], [2.059, 5.006, 12.506], [-1.987, 6.98, 12.531], [-1.966, 1.969, 14.066], [1.04, 2.973, 14.079], [3.054, 6.995, 14.075], [-3.98, 7.994, 14.082], [-2.979, 4.976, 14.082], [-0.963, 8.993, 14.095], [-5.982, 3.979, 14.088], [0.039, 5.983, 14.106], [1.047, 7.989, 15.581], [2.05, 4.977, 15.581], [-2.972, 9.996, 15.582], [-1.971, 6.984, 15.584], [-0.963, 3.97, 15.577], [0.041, 0.964, 15.574], [-4.98, 5.982, 15.583], [-3.974, 2.971, 15.578], [0.042, 5.977, 17.112], [1.045, 2.967, 17.111], [-3.974, 7.986, 17.118], [-2.971, 4.976, 17.109], [-1.965, 1.965, 17.106], [3.053, 6.98, 17.111], [-5.981, 3.972, 17.112], [-0.966, 8.99, 17.115], [1.046, 7.982, 18.639], [2.053, 4.969, 18.647], [-2.969, 9.986, 18.65], [-1.968, 6.981, 18.642], [-0.96, 3.967, 18.638], [0.044, 0.958, 18.644], [-4.974, 5.977, 18.648], [-3.973, 2.966, 18.64]]}, "structure_relaxed_in_r2scan": {"lattice_angstrom": [[4.013, 8.027, 0.0], [-8.027, 4.013, 0.0], [1.288, 3.526, 33.968]], "species": ["Ti", "Ti", "Ti", "Ti", "Ti", "Ti", "Ti", "Ti", "Re", "Re", "Re", "Re", "Re", "Re", "Re", "Re", "Ti", "Ti", "Ti", "Ti", "Ti", "Ti", "Ti", "Ti", "Ge", "Ge", "Ge", "Ge", "Ge", "Ge", "Ge", "Ge", "Ge", "Ge", "Ti", "Ge", "Ge", "Ge", "Ge", "Ge", "Ge", "Ge", "Ge", "Ge", "Ge", "Ge", "Ge", "Ge", "Ge", "Ge", "Ge", "Ge", "Ge", "Ge", "Ge", "Ge", "Ge", "Ge", "Ge", "Ge", "Ge", "Ge", "Ge", "Ge", "Ge", "Ge", "Ge", "Ge", "Ge", "Ge", "Ge", "Ge", "Ge", "Ge", "Ge", "Ge", "Ge", "Ge", "Ge", "Ge", "Ge", "Ge", "Ge", "Ge", "Ge", "Ge", "Ge", "Ge", "Ge", "Ge", "Ti", "Ge", "Ge", "Ge", "Ge", "Ge", "Ge", "Ge", "Ge", "Ti", "Ti", "Ti", "Ti", "Ti", "Ti", "Ti", "Ti", "Re", "Re", "Re", "Re", "Re", "Re", "Re", "Re", "Ti", "Ti", "Ti", "Ti", "Ti", "Ti", "Ti", "Ti", "Re", "Re", "Re", "Re", "Re", "Re", "Re", "Re", "Ti", "Ti", "Ti", "Ti", "Ti", "Ti", "Ti", "Ti", "Re", "Re", "Re", "Re", "Re", "Re", "Re", "Re"], "cartesian_positions_angstrom": [[-2.247, 5.466, -13.808], [-1.239, 2.453, -13.822], [-0.24, 9.48, -13.806], [-3.25, 8.473, -13.84], [0.75, 6.466, -13.804], [3.78, 7.474, -13.826], [1.767, 3.459, -13.813], [-5.254, 4.46, -13.799], [-3.242, 3.448, -12.239], [-0.247, 4.467, -12.242], [-2.221, 10.485, -12.25], [2.748, 5.49, -12.252], [-1.238, 7.479, -12.225], [1.769, 8.46, -12.259], [-4.268, 6.455, -12.239], [0.789, 1.445, -12.232], [-2.251, 5.476, -10.841], [-1.26, 2.378, -10.843], [-0.124, 9.445, -10.823], [0.729, 6.489, -10.779], [-3.314, 8.466, -10.926], [3.77, 7.479, -10.872], [1.75, 3.51, -10.846], [-5.217, 4.428, -10.746], [-2.266, 10.216, -9.552], [2.74, 5.588, -9.395], [-3.1, 3.441, -9.366], [-0.306, 4.46, -9.393], [0.749, 1.521, -9.515], [-4.243, 6.544, -9.382], [-1.48, 7.484, -9.292], [2.021, 8.386, -8.953], [-8.319, 4.081, -7.041], [-4.993, 8.491, -7.233], [-5.976, 6.198, -7.386], [0.011, 7.978, -7.352], [-5.959, 3.741, -7.852], [-0.425, 4.059, -6.96], [-3.066, 3.918, -6.925], [0.007, 9.972, -5.777], [-3.922, 6.019, -5.805], [-4.031, 10.098, -5.651], [-0.038, 2.024, -5.613], [0.016, 6.077, -5.705], [2.007, 6.02, -4.257], [-2.007, 2.007, -4.257], [-2.007, 6.02, -4.257], [-2.007, 10.033, -4.257], [-6.02, 6.02, -4.257], [2.007, 8.027, -2.838], [-2.007, 4.013, -2.838], [-2.007, 8.027, -2.838], [-6.02, 4.013, -2.838], [-6.02, 8.027, -2.838], [-4.013, 8.027, -1.419], [0.0, 0.0, -1.419], [0.0, 4.013, -1.419], [0.0, 8.027, -1.419], [-4.013, 4.013, -1.419], [-4.013, 10.033, 0.0], [0.0, 2.007, 0.0], [0.0, 6.02, 0.0], [0.0, 10.033, 0.0], [-4.013, 6.02, 0.0], [-2.007, 6.02, 1.419], [-2.007, 10.033, 1.419], [-6.02, 6.02, 1.419], [2.007, 6.02, 1.419], [-2.007, 2.007, 1.419], [-2.007, 8.027, 2.838], [-6.02, 4.013, 2.838], [-6.02, 8.027, 2.838], [2.007, 8.027, 2.838], [-2.007, 4.013, 2.838], [0.0, 4.013, 4.257], [0.0, 8.027, 4.257], [-4.013, 4.013, 4.257], [-4.013, 8.027, 4.257], [0.0, 0.0, 4.257], [0.016, 6.017, 5.754], [-0.025, 10.028, 5.706], [-3.966, 6.041, 5.694], [-4.085, 9.98, 5.688], [-0.031, 2.048, 5.707], [-1.957, 6.952, 7.008], [-5.962, 6.651, 6.975], [2.004, 5.22, 7.041], [-2.107, 9.502, 7.041], [-2.071, 2.48, 7.114], [2.593, 8.263, 7.964], [-2.814, 4.73, 8.276], [-2.814, 10.011, 9.47], [-5.115, 6.062, 9.374], [2.01, 5.082, 9.541], [-4.05, 2.893, 9.649], [0.229, 1.029, 9.65], [-0.833, 3.959, 9.636], [-1.993, 6.961, 9.635], [0.924, 7.863, 9.712], [-1.945, 1.941, 10.995], [3.133, 6.978, 11.025], [1.088, 3.017, 11.103], [-3.994, 8.019, 11.034], [-0.968, 8.96, 11.106], [-5.956, 3.976, 11.121], [-2.991, 4.964, 11.076], [0.047, 5.95, 11.15], [0.045, 0.965, 12.465], [-4.974, 5.994, 12.499], [-3.963, 2.954, 12.484], [-0.957, 3.956, 12.491], [1.062, 7.983, 12.481], [-2.963, 9.99, 12.493], [2.073, 5.0, 12.499], [-1.98, 6.973, 12.492], [-1.962, 1.962, 14.033], [1.044, 2.967, 14.063], [3.057, 6.992, 14.044], [-3.972, 7.986, 14.047], [-2.968, 4.967, 14.045], [-0.955, 8.988, 14.07], [-5.974, 3.977, 14.065], [0.038, 5.982, 14.079], [1.051, 7.985, 15.571], [2.05, 4.974, 15.573], [-2.964, 9.993, 15.571], [-1.965, 6.983, 15.576], [-0.965, 3.973, 15.574], [0.044, 0.962, 15.567], [-4.978, 5.984, 15.577], [-3.967, 2.968, 15.575], [0.042, 5.982, 17.107], [1.043, 2.969, 17.106], [-3.97, 7.991, 17.108], [-2.966, 4.974, 17.107], [-1.965, 1.966, 17.104], [3.055, 6.986, 17.105], [-5.976, 3.973, 17.103], [-0.963, 8.991, 17.109], [1.044, 7.989, 18.643], [2.05, 4.98, 18.645], [-2.968, 9.994, 18.644], [-1.964, 6.98, 18.644], [-0.96, 3.975, 18.636], [0.04, 0.964, 18.638], [-4.967, 5.981, 18.637], [-3.968, 2.97, 18.647]]}}, {"contact_face": "(110)", "contact_strains_percent": [2.2, -3.6], "area_angstrom2": 80.5, "formula": "Ge79Re32Ti39", "electron_barrier_eV": 0.45, "hole_barrier_eV": 0.2, "interface_energy_J_per_m2": 0.71, "rough_electron_barriers_at_the_semiconductors_upper_and_lower_faces_from_the_field_in_its_middle_eV": [0.54, 0.37], "depth_of_the_deepest_atom_whose_bonding_differs_from_the_bulks_angstrom": 5.5, "k_mesh": [4, 4, 1], "largest_force_eV_per_angstrom": 0.123, "relaxation_settled": true, "thickest_mixed_layer_angstrom": 2.8, "contact_atoms": 71, "contact_atoms_over_3.6_angstrom_from_the_semiconductors": 33, "structure_from_the_learned_potential": {"lattice_angstrom": [[4.013, 8.027, 0.0], [-8.027, 4.013, 0.0], [-0.198, 0.912, 34.72]], "species": ["Ti", "Ti", "Ti", "Ti", "Ti", "Re", "Re", "Ti", "Re", "Re", "Re", "Re", "Ge", "Ge", "Ti", "Ti", "Re", "Ge", "Re", "Ti", "Ti", "Ti", "Re", "Ti", "Ge", "Ge", "Ti", "Ge", "Ge", "Ge", "Ge", "Ge", "Ge", "Ge", "Ge", "Ge", "Ge", "Ge", "Ge", "Ge", "Ge", "Ge", "Ge", "Ge", "Ge", "Ge", "Ge", "Ge", "Ge", "Ge", "Ge", "Ge", "Ge", "Ge", "Ge", "Ge", "Ge", "Ge", "Ge", "Ge", "Ge", "Ge", "Ge", "Ge", "Ge", "Ge", "Ge", "Ge", "Ge", "Ge", "Ge", "Ge", "Ge", "Ge", "Ge", "Ge", "Ge", "Ge", "Ge", "Ge", "Ge", "Ge", "Ge", "Ge", "Ge", "Ge", "Ge", "Ge", "Ge", "Ge", "Ge", "Ge", "Ti", "Ge", "Ti", "Ge", "Ge", "Ge", "Ge", "Ge", "Ge", "Ge", "Re", "Re", "Ti", "Re", "Re", "Re", "Ti", "Ti", "Ti", "Ti", "Ti", "Ge", "Re", "Re", "Ti", "Ti", "Re", "Re", "Ti", "Re", "Ti", "Re", "Ti", "Ti", "Re", "Re", "Re", "Re", "Re", "Re", "Ti", "Ti", "Ti", "Ti", "Ti", "Ti", "Re", "Re", "Re", "Re", "Re", "Re", "Ti", "Ti", "Ti", "Ti", "Ti", "Ti"], "cartesian_positions_angstrom": [[1.1, 3.979, -14.734], [3.02, 8.05, -14.732], [-1.674, 5.368, -14.724], [-2.271, 10.696, -14.664], [0.415, 9.351, -14.679], [0.692, 6.682, -14.614], [-4.609, 9.374, -14.575], [-4.312, 6.686, -14.592], [-1.293, 2.693, -14.568], [-1.95, 8.035, -14.538], [-3.972, 4.001, -14.539], [-6.643, 5.321, -14.529], [-0.287, 4.648, -12.697], [-3.77, 11.466, -12.546], [2.027, 6.005, -12.544], [0.036, 2.027, -12.396], [-2.951, 6.006, -12.363], [-0.776, 9.957, -12.402], [1.714, 8.687, -12.347], [-0.608, 7.281, -12.379], [-2.601, 3.38, -12.378], [-3.287, 8.695, -12.342], [-5.691, 7.387, -12.301], [-5.278, 4.708, -12.325], [-4.995, 9.141, -10.318], [1.19, 6.989, -10.319], [0.278, 4.421, -10.246], [-1.48, 1.97, -10.158], [-6.449, 6.005, -10.148], [-2.063, 6.202, -10.092], [-2.415, 9.835, -10.048], [-6.104, 3.943, -8.766], [-1.966, 4.056, -8.745], [-1.989, 8.018, -8.456], [2.026, 8.258, -8.448], [-5.943, 7.803, -8.421], [-4.037, 3.994, -7.299], [-0.042, 4.07, -7.111], [-3.968, 11.987, -7.132], [0.018, 8.125, -7.055], [-3.954, 7.943, -6.998], [-0.008, 10.112, -5.684], [-4.007, 5.915, -5.683], [-4.019, 10.009, -5.669], [0.007, 1.995, -5.72], [0.009, 6.076, -5.681], [2.007, 6.02, -4.257], [-2.007, 2.007, -4.257], [-2.007, 6.02, -4.257], [-2.007, 10.033, -4.257], [-6.02, 6.02, -4.257], [2.007, 8.027, -2.838], [-2.007, 4.013, -2.838], [-2.007, 8.027, -2.838], [-6.02, 4.013, -2.838], [-6.02, 8.027, -2.838], [-4.013, 8.027, -1.419], [0.0, 0.0, -1.419], [0.0, 4.013, -1.419], [0.0, 8.027, -1.419], [-4.013, 4.013, -1.419], [-4.013, 10.033, 0.0], [0.0, 2.007, 0.0], [0.0, 6.02, 0.0], [0.0, 10.033, 0.0], [-4.013, 6.02, 0.0], [-2.007, 6.02, 1.419], [-2.007, 10.033, 1.419], [-6.02, 6.02, 1.419], [2.007, 6.02, 1.419], [-2.007, 2.007, 1.419], [-2.007, 8.027, 2.838], [-6.02, 4.013, 2.838], [-6.02, 8.027, 2.838], [2.007, 8.027, 2.838], [-2.007, 4.013, 2.838], [0.0, 4.013, 4.257], [0.0, 8.027, 4.257], [-4.013, 4.013, 4.257], [-4.013, 8.027, 4.257], [0.0, 0.0, 4.257], [0.085, 6.005, 5.808], [-0.067, 10.018, 5.688], [-3.906, 6.021, 5.614], [-4.154, 10.019, 5.7], [-0.159, 2.041, 5.751], [-6.359, 3.766, 7.171], [-5.94, 6.518, 6.856], [-2.1, 9.067, 6.897], [2.172, 5.015, 7.217], [-2.225, 2.131, 7.32], [-2.194, 6.276, 7.389], [0.203, 5.985, 8.508], [1.829, 8.151, 8.846], [-4.107, 10.358, 8.799], [-3.452, 7.887, 8.982], [-2.632, 4.123, 9.011], [-7.738, 4.891, 9.119], [-5.265, 6.089, 9.224], [-0.779, 8.297, 9.175], [0.048, 3.462, 9.196], [-5.226, 2.841, 9.199], [-4.183, 4.831, 11.108], [-2.267, 9.0, 11.122], [-1.839, 6.284, 11.148], [0.576, 7.562, 11.172], [-6.848, 6.282, 11.225], [-1.478, 3.65, 11.237], [-1.162, 0.96, 11.305], [-3.78, 2.211, 11.223], [0.855, 4.938, 11.294], [-4.546, 7.578, 11.331], [-6.54, 3.624, 11.309], [-4.844, 10.279, 11.397], [-3.152, 6.928, 13.361], [-0.496, 5.62, 13.378], [-0.829, 8.272, 13.416], [-2.836, 4.264, 13.434], [-5.166, 2.899, 13.38], [-2.5, 1.588, 13.413], [-5.499, 5.58, 13.468], [-5.842, 8.273, 13.463], [-0.152, 2.938, 13.495], [-7.849, 4.262, 13.456], [1.828, 6.955, 13.541], [-3.473, 9.594, 13.546], [-2.151, 8.931, 15.671], [-4.164, 4.924, 15.655], [-4.831, 10.274, 15.689], [-6.836, 6.263, 15.676], [0.5, 7.612, 15.66], [-1.499, 3.597, 15.66], [-4.5, 7.588, 15.68], [-6.498, 3.589, 15.685], [0.841, 4.928, 15.672], [-1.154, 0.924, 15.676], [-1.83, 6.262, 15.634], [-3.838, 2.258, 15.645], [-3.176, 6.934, 17.894], [-5.167, 2.919, 17.903], [-5.822, 8.257, 17.896], [-7.837, 4.256, 17.898], [-0.491, 5.594, 17.871], [-2.501, 1.589, 17.87], [-5.504, 5.591, 17.912], [-3.494, 9.604, 17.912], [-0.148, 2.92, 17.884], [1.857, 6.93, 17.87], [-2.832, 4.262, 17.878], [-0.829, 8.27, 17.875]]}, "structure_relaxed_in_r2scan": {"lattice_angstrom": [[4.013, 8.027, 0.0], [-8.027, 4.013, 0.0], [-0.216, 0.901, 34.643]], "species": ["Ti", "Ti", "Ti", "Ti", "Ti", "Re", "Re", "Ti", "Re", "Re", "Re", "Re", "Ge", "Ge", "Ti", "Ti", "Re", "Ge", "Re", "Ti", "Ti", "Ti", "Re", "Ti", "Ge", "Ge", "Ti", "Ge", "Ge", "Ge", "Ge", "Ge", "Ge", "Ge", "Ge", "Ge", "Ge", "Ge", "Ge", "Ge", "Ge", "Ge", "Ge", "Ge", "Ge", "Ge", "Ge", "Ge", "Ge", "Ge", "Ge", "Ge", "Ge", "Ge", "Ge", "Ge", "Ge", "Ge", "Ge", "Ge", "Ge", "Ge", "Ge", "Ge", "Ge", "Ge", "Ge", "Ge", "Ge", "Ge", "Ge", "Ge", "Ge", "Ge", "Ge", "Ge", "Ge", "Ge", "Ge", "Ge", "Ge", "Ge", "Ge", "Ge", "Ge", "Ge", "Ge", "Ge", "Ge", "Ge", "Ge", "Ge", "Ti", "Ge", "Ti", "Ge", "Ge", "Ge", "Ge", "Ge", "Ge", "Ge", "Re", "Re", "Ti", "Re", "Re", "Re", "Ti", "Ti", "Ti", "Ti", "Ti", "Ge", "Re", "Re", "Ti", "Ti", "Re", "Re", "Ti", "Re", "Ti", "Re", "Ti", "Ti", "Re", "Re", "Re", "Re", "Re", "Re", "Ti", "Ti", "Ti", "Ti", "Ti", "Ti", "Re", "Re", "Re", "Re", "Re", "Re", "Ti", "Ti", "Ti", "Ti", "Ti", "Ti"], "cartesian_positions_angstrom": [[1.116, 3.984, -14.719], [3.022, 8.059, -14.687], [-1.669, 5.391, -14.692], [-2.253, 10.712, -14.63], [0.435, 9.366, -14.621], [0.696, 6.675, -14.592], [-4.597, 9.382, -14.546], [-4.295, 6.696, -14.56], [-1.27, 2.722, -14.54], [-1.931, 8.056, -14.489], [-3.956, 4.02, -14.511], [-6.634, 5.331, -14.51], [-0.272, 4.639, -12.688], [-3.767, 11.473, -12.491], [2.001, 5.993, -12.551], [0.041, 2.046, -12.387], [-2.936, 6.014, -12.302], [-0.762, 9.983, -12.342], [1.7, 8.704, -12.321], [-0.604, 7.257, -12.339], [-2.598, 3.41, -12.342], [-3.309, 8.636, -12.312], [-5.67, 7.363, -12.28], [-5.235, 4.743, -12.316], [-5.067, 9.117, -10.298], [1.173, 6.981, -10.313], [0.218, 4.434, -10.244], [-1.443, 2.008, -10.152], [-6.493, 5.983, -10.123], [-2.028, 6.225, -10.026], [-2.505, 9.809, -10.017], [-6.129, 3.917, -8.755], [-2.014, 4.066, -8.705], [-1.991, 8.04, -8.404], [2.001, 8.286, -8.461], [-5.945, 7.752, -8.414], [-4.075, 3.983, -7.267], [-0.034, 4.072, -7.123], [-3.995, 11.986, -7.133], [0.015, 8.128, -7.023], [-3.953, 7.935, -6.977], [-0.009, 10.107, -5.664], [-4.014, 5.915, -5.67], [-4.026, 10.012, -5.667], [0.003, 1.996, -5.723], [0.013, 6.065, -5.681], [2.007, 6.02, -4.257], [-2.007, 2.007, -4.257], [-2.007, 6.02, -4.257], [-2.007, 10.033, -4.257], [-6.02, 6.02, -4.257], [2.007, 8.027, -2.838], [-2.007, 4.013, -2.838], [-2.007, 8.027, -2.838], [-6.02, 4.013, -2.838], [-6.02, 8.027, -2.838], [-4.013, 8.027, -1.419], [0.0, 0.0, -1.419], [0.0, 4.013, -1.419], [0.0, 8.027, -1.419], [-4.013, 4.013, -1.419], [-4.013, 10.033, 0.0], [0.0, 2.007, 0.0], [0.0, 6.02, 0.0], [0.0, 10.033, 0.0], [-4.013, 6.02, 0.0], [-2.007, 6.02, 1.419], [-2.007, 10.033, 1.419], [-6.02, 6.02, 1.419], [2.007, 6.02, 1.419], [-2.007, 2.007, 1.419], [-2.007, 8.027, 2.838], [-6.02, 4.013, 2.838], [-6.02, 8.027, 2.838], [2.007, 8.027, 2.838], [-2.007, 4.013, 2.838], [0.0, 4.013, 4.257], [0.0, 8.027, 4.257], [-4.013, 4.013, 4.257], [-4.013, 8.027, 4.257], [0.0, 0.0, 4.257], [0.109, 6.008, 5.809], [-0.102, 10.024, 5.686], [-3.913, 6.017, 5.616], [-4.22, 10.004, 5.655], [-0.146, 2.042, 5.749], [-6.24, 3.691, 7.158], [-5.945, 6.532, 6.826], [-2.177, 9.059, 6.866], [2.176, 5.007, 7.209], [-2.224, 2.096, 7.275], [-2.2, 6.136, 7.412], [0.264, 6.041, 8.55], [1.892, 8.146, 8.828], [-4.046, 10.305, 8.79], [-3.339, 7.8, 8.974], [-2.594, 4.032, 8.972], [-7.7, 4.826, 9.148], [-5.274, 6.131, 9.205], [-0.708, 8.371, 9.162], [0.053, 3.543, 9.233], [-5.186, 2.89, 9.241], [-4.158, 4.84, 11.061], [-2.256, 8.996, 11.104], [-1.813, 6.311, 11.162], [0.616, 7.575, 11.15], [-6.843, 6.303, 11.196], [-1.504, 3.665, 11.255], [-1.164, 1.002, 11.301], [-3.781, 2.209, 11.273], [0.818, 4.949, 11.314], [-4.521, 7.569, 11.308], [-6.521, 3.635, 11.348], [-4.84, 10.29, 11.398], [-3.148, 6.931, 13.364], [-0.487, 5.618, 13.397], [-0.816, 8.267, 13.413], [-2.838, 4.275, 13.442], [-5.168, 2.91, 13.393], [-2.489, 1.596, 13.426], [-5.498, 5.592, 13.444], [-5.833, 8.278, 13.44], [-0.143, 2.946, 13.486], [-7.847, 4.26, 13.448], [1.837, 6.961, 13.542], [-3.465, 9.581, 13.539], [-2.145, 8.931, 15.651], [-4.168, 4.929, 15.639], [-4.83, 10.276, 15.669], [-6.832, 6.265, 15.643], [0.502, 7.62, 15.634], [-1.489, 3.598, 15.641], [-4.496, 7.593, 15.652], [-6.501, 3.592, 15.662], [0.851, 4.929, 15.648], [-1.149, 0.925, 15.653], [-1.827, 6.262, 15.624], [-3.834, 2.267, 15.633], [-3.176, 6.938, 17.848], [-5.164, 2.926, 17.86], [-5.817, 8.262, 17.844], [-7.84, 4.257, 17.861], [-0.492, 5.597, 17.829], [-2.501, 1.593, 17.844], [-5.508, 5.591, 17.87], [-3.488, 9.614, 17.881], [-0.152, 2.915, 17.844], [1.862, 6.935, 17.831], [-2.836, 4.258, 17.848], [-0.829, 8.282, 17.835]]}}, {"contact_face": "(210)", "contact_strains_percent": [5.6, -5.6], "area_angstrom2": 64.4, "formula": "Ge71Re23Ti30", "electron_barrier_eV": 0.52, "hole_barrier_eV": 0.14, "interface_energy_J_per_m2": 0.48, "k_mesh": [4, 4, 1], "largest_force_eV_per_angstrom": 0.085, "relaxation_settled": true, "thickest_mixed_layer_angstrom": 2.3, "contact_atoms": 53, "contact_atoms_over_3.6_angstrom_from_the_semiconductors": 24, "structure_from_the_learned_potential": {"lattice_angstrom": [[-8.027, 0.0, 0.0], [-4.013, -8.027, 0.0], [2.218, -0.276, 36.915]], "species": ["Ti", "Ti", "Ti", "Re", "Re", "Re", "Ti", "Ti", "Ti", "Re", "Re", "Re", "Ti", "Ti", "Ti", "Ge", "Ge", "Ge", "Ge", "Ti", "Ge", "Ge", "Ge", "Ti", "Ge", "Ge", "Ge", "Ge", "Ge", "Ge", "Ge", "Ge", "Ge", "Ge", "Ge", "Ge", "Ge", "Ge", "Ge", "Ge", "Ge", "Ge", "Ge", "Ge", "Ge", "Ge", "Ge", "Ge", "Ge", "Ge", "Ge", "Ge", "Ge", "Ge", "Ge", "Ge", "Ge", "Ge", "Ge", "Ge", "Ge", "Ge", "Ge", "Ge", "Ge", "Ge", "Ge", "Ge", "Ge", "Ge", "Ge", "Ge", "Ge", "Ge", "Ge", "Ge", "Ge", "Ge", "Ge", "Ge", "Ge", "Ge", "Ge", "Ge", "Ti", "Ge", "Ge", "Ge", "Ti", "Ti", "Ti", "Re", "Re", "Ge", "Ti", "Ti", "Ti", "Re", "Re", "Re", "Ti", "Ti", "Ti", "Re", "Re", "Re", "Ti", "Ti", "Ti", "Re", "Re", "Re", "Ti", "Ti", "Ti", "Re", "Re", "Re", "Ti", "Ti", "Ti", "Re", "Re", "Re"], "cartesian_positions_angstrom": [[-7.266, -1.986, -15.024], [-5.943, -4.643, -15.024], [-4.589, -7.332, -15.02], [-8.588, -4.111, -14.255], [-1.888, -1.42, -14.24], [-7.234, -6.789, -14.227], [-4.603, -0.945, -13.812], [-9.96, -6.3, -13.784], [-3.27, -3.589, -13.763], [-7.194, -0.368, -12.882], [-4.565, -5.681, -12.94], [-5.856, -3.017, -12.78], [-7.247, -5.139, -12.213], [-8.526, -2.392, -12.209], [-5.859, -7.806, -12.16], [-8.638, -7.491, -11.798], [-9.875, -4.568, -11.822], [-3.387, -1.948, -11.69], [-11.374, -6.775, -10.968], [-4.498, -4.25, -10.838], [-6.576, -2.171, -10.35], [-6.41, -5.972, -9.84], [-1.582, -1.903, -9.839], [-9.149, -5.99, -9.791], [-6.041, -0.161, -8.775], [-2.109, -3.959, -8.537], [-6.046, -3.916, -8.525], [-5.996, -7.954, -8.46], [-8.089, -8.089, -7.17], [-8.086, -4.02, -7.107], [-7.929, 0.012, -7.147], [-4.047, -3.959, -7.051], [-3.997, -6.018, -5.691], [-8.037, -6.064, -5.714], [-8.031, -1.987, -5.692], [-4.016, -1.975, -5.644], [-6.02, -2.007, -4.257], [-2.007, -2.007, -4.257], [-6.02, -6.02, -4.257], [-10.033, -6.02, -4.257], [-6.02, 0.0, -2.838], [-2.007, 0.0, -2.838], [-6.02, -4.013, -2.838], [-10.033, -4.013, -2.838], [-4.013, -4.013, -1.419], [-8.027, -4.013, -1.419], [0.0, 0.0, -1.419], [-4.013, 0.0, -1.419], [-4.013, -2.007, 0.0], [-8.027, -2.007, 0.0], [-4.013, -6.02, 0.0], [-8.027, -6.02, 0.0], [-10.033, -6.02, 1.419], [-6.02, -6.02, 1.419], [-6.02, -2.007, 1.419], [-2.007, -2.007, 1.419], [-10.033, -4.013, 2.838], [-6.02, -4.013, 2.838], [-6.02, 0.0, 2.838], [-2.007, 0.0, 2.838], [-8.027, -8.027, 4.257], [-4.013, -8.027, 4.257], [-4.013, -4.013, 4.257], [-8.027, -4.013, 4.257], [-8.005, -6.007, 5.67], [-3.992, -6.025, 5.703], [-4.041, -2.02, 5.666], [-8.05, -2.002, 5.699], [-6.022, -5.992, 7.118], [-2.065, -2.015, 7.096], [-6.023, -2.002, 7.121], [-9.983, -6.068, 7.117], [-6.154, -8.019, 8.493], [-2.029, -4.044, 8.507], [-6.02, -3.982, 8.594], [-5.88, -0.03, 8.586], [-8.045, -0.006, 9.668], [-8.075, -4.022, 10.002], [-3.994, -3.936, 10.027], [-7.981, -7.987, 10.254], [-4.742, -6.202, 11.106], [-8.3, -1.867, 11.177], [-8.223, -5.862, 11.643], [-2.814, -1.78, 11.664], [-2.49, -4.429, 12.074], [-6.283, -1.169, 12.903], [-11.406, -6.666, 13.066], [-4.996, -3.783, 13.087], [-6.246, -6.043, 13.404], [-7.7, -3.408, 13.444], [-1.012, -0.694, 13.502], [-9.038, -5.526, 14.097], [-2.479, -2.762, 14.1], [-3.576, -0.098, 14.275], [-3.617, -4.92, 15.028], [-5.015, -2.205, 15.074], [-10.258, -7.647, 15.073], [-7.706, -1.749, 15.479], [-6.347, -4.421, 15.505], [-4.983, -7.068, 15.54], [-9.002, -3.864, 16.267], [-2.279, -1.199, 16.353], [-7.644, -6.5, 16.361], [-3.662, -3.325, 16.99], [-4.99, -0.647, 17.052], [-10.341, -5.997, 16.987], [-6.37, -2.806, 17.704], [-7.689, -0.12, 17.712], [-5.014, -5.465, 17.702], [-9.009, -2.263, 18.372], [-6.337, -7.606, 18.384], [-7.682, -4.926, 18.38], [-3.675, -1.732, 19.099], [-9.035, -7.063, 19.11], [-10.369, -4.398, 19.084], [-6.358, -1.187, 19.81], [-3.687, -6.536, 19.81], [-5.027, -3.862, 19.807], [-0.985, -0.643, 20.485], [-6.34, -5.996, 20.488], [-7.68, -3.32, 20.489], [-3.692, -0.123, 21.163], [-9.05, -5.467, 21.173], [-2.356, -2.806, 21.16]]}, "structure_relaxed_in_r2scan": {"lattice_angstrom": [[-8.027, 0.0, 0.0], [-4.013, -8.027, 0.0], [2.231, -0.279, 36.883]], "species": ["Ti", "Ti", "Ti", "Re", "Re", "Re", "Ti", "Ti", "Ti", "Re", "Re", "Re", "Ti", "Ti", "Ti", "Ge", "Ge", "Ge", "Ge", "Ti", "Ge", "Ge", "Ge", "Ti", "Ge", "Ge", "Ge", "Ge", "Ge", "Ge", "Ge", "Ge", "Ge", "Ge", "Ge", "Ge", "Ge", "Ge", "Ge", "Ge", "Ge", "Ge", "Ge", "Ge", "Ge", "Ge", "Ge", "Ge", "Ge", "Ge", "Ge", "Ge", "Ge", "Ge", "Ge", "Ge", "Ge", "Ge", "Ge", "Ge", "Ge", "Ge", "Ge", "Ge", "Ge", "Ge", "Ge", "Ge", "Ge", "Ge", "Ge", "Ge", "Ge", "Ge", "Ge", "Ge", "Ge", "Ge", "Ge", "Ge", "Ge", "Ge", "Ge", "Ge", "Ti", "Ge", "Ge", "Ge", "Ti", "Ti", "Ti", "Re", "Re", "Ge", "Ti", "Ti", "Ti", "Re", "Re", "Re", "Ti", "Ti", "Ti", "Re", "Re", "Re", "Ti", "Ti", "Ti", "Re", "Re", "Re", "Ti", "Ti", "Ti", "Re", "Re", "Re", "Ti", "Ti", "Ti", "Re", "Re", "Re"], "cartesian_positions_angstrom": [[-7.288, -2.009, -15.007], [-5.975, -4.673, -15.01], [-4.616, -7.363, -15.005], [-8.618, -4.121, -14.26], [-1.919, -1.448, -14.223], [-7.261, -6.802, -14.232], [-4.621, -0.97, -13.802], [-9.993, -6.307, -13.785], [-3.316, -3.62, -13.739], [-7.19, -0.381, -12.852], [-4.598, -5.734, -12.92], [-5.888, -3.05, -12.746], [-7.253, -5.158, -12.238], [-8.51, -2.387, -12.223], [-5.864, -7.843, -12.137], [-8.633, -7.499, -11.791], [-9.894, -4.571, -11.785], [-3.406, -1.972, -11.654], [-11.344, -6.736, -10.979], [-4.506, -4.24, -10.817], [-6.565, -2.195, -10.356], [-6.426, -5.985, -9.856], [-1.544, -1.926, -9.848], [-9.133, -6.038, -9.738], [-6.026, -0.199, -8.771], [-2.115, -3.953, -8.554], [-6.055, -3.928, -8.502], [-5.974, -7.968, -8.486], [-8.068, -8.079, -7.169], [-8.096, -4.004, -7.099], [-7.921, 0.012, -7.151], [-4.043, -3.969, -7.05], [-3.994, -6.024, -5.69], [-8.034, -6.053, -5.711], [-8.028, -1.977, -5.687], [-4.016, -1.979, -5.647], [-6.02, -2.007, -4.257], [-2.007, -2.007, -4.257], [-6.02, -6.02, -4.257], [-10.033, -6.02, -4.257], [-6.02, 0.0, -2.838], [-2.007, 0.0, -2.838], [-6.02, -4.013, -2.838], [-10.033, -4.013, -2.838], [-4.013, -4.013, -1.419], [-8.027, -4.013, -1.419], [0.0, 0.0, -1.419], [-4.013, 0.0, -1.419], [-4.013, -2.007, 0.0], [-8.027, -2.007, 0.0], [-4.013, -6.02, 0.0], [-8.027, -6.02, 0.0], [-10.033, -6.02, 1.419], [-6.02, -6.02, 1.419], [-6.02, -2.007, 1.419], [-2.007, -2.007, 1.419], [-10.033, -4.013, 2.838], [-6.02, -4.013, 2.838], [-6.02, 0.0, 2.838], [-2.007, 0.0, 2.838], [-8.027, -8.027, 4.257], [-4.013, -8.027, 4.257], [-4.013, -4.013, 4.257], [-8.027, -4.013, 4.257], [-8.002, -6.002, 5.66], [-3.982, -6.026, 5.701], [-4.04, -2.02, 5.657], [-8.052, -1.999, 5.708], [-6.016, -5.993, 7.102], [-2.078, -2.007, 7.105], [-6.015, -1.982, 7.111], [-9.964, -6.04, 7.114], [-6.097, -8.004, 8.492], [-2.065, -4.03, 8.524], [-6.047, -3.977, 8.552], [-5.816, -0.01, 8.568], [-7.971, 0.036, 9.649], [-8.084, -4.0, 9.975], [-4.086, -4.039, 10.018], [-7.914, -7.942, 10.269], [-4.765, -6.253, 11.145], [-8.244, -1.825, 11.145], [-8.246, -5.798, 11.642], [-2.723, -1.762, 11.647], [-2.543, -4.362, 12.026], [-6.375, -1.233, 13.006], [-11.323, -6.64, 13.034], [-4.993, -3.718, 13.058], [-6.249, -5.996, 13.438], [-7.77, -3.435, 13.48], [-1.025, -0.69, 13.539], [-9.026, -5.538, 14.105], [-2.488, -2.744, 14.112], [-3.587, -0.084, 14.308], [-3.611, -4.923, 15.03], [-4.998, -2.207, 15.102], [-10.285, -7.646, 15.087], [-7.706, -1.755, 15.507], [-6.34, -4.412, 15.516], [-4.987, -7.075, 15.555], [-9.02, -3.87, 16.277], [-2.266, -1.182, 16.384], [-7.632, -6.475, 16.374], [-3.661, -3.324, 17.003], [-4.977, -0.646, 17.051], [-10.347, -6.009, 17.014], [-6.362, -2.8, 17.705], [-7.692, -0.121, 17.721], [-5.01, -5.466, 17.704], [-9.02, -2.276, 18.379], [-6.336, -7.61, 18.406], [-7.691, -4.934, 18.385], [-3.676, -1.738, 19.103], [-9.039, -7.078, 19.094], [-10.383, -4.413, 19.086], [-6.367, -1.201, 19.801], [-3.689, -6.55, 19.806], [-5.034, -3.87, 19.8], [-1.0, -0.666, 20.476], [-6.349, -6.015, 20.472], [-7.702, -3.344, 20.478], [-3.706, -0.135, 21.158], [-9.067, -5.492, 21.161], [-2.368, -2.822, 21.148]]}}], "notes_on_the_results": {"notes": ["at electron barriers under 0.28 eV the Fermi level is inside r²SCAN's own conduction band, whose electrons may hold the barrier up", "at hole barriers under 0.02 eV the Fermi level is inside r²SCAN's own valence band, whose holes may hold the barrier up", "in all of its cells the two crystals have mixed, so the interface isn't abrupt: the barrier there is that of the mixed layer found, and not of the contact's own crystal and face, and the interface energy includes the heat of that reaction, as far as this thin cell and short search let it go", "the search could add or remove atoms at the chemical potentials given, as if from a reservoir, and the interface energy includes what that gained; had the two crystals been their only source, with pure elements left over, the same cells would give 0.86 J/m², or less if those elements reacted in turn"]}, "run_times": ["structure search with the learned potential PET-MAD, 5 runs (124 to 196 atoms): 375 to 912 s each on 16 vCPUs (AMD EPYC, Intel Xeon).", "r²SCAN relaxation in our DFT code, 3 runs (124 to 150 atoms): 172 to 485 s each on 16 vCPUs (AMD EPYC, Intel Xeon).", "r²SCAN single point in our DFT code (147 atoms): 249 s on 60 vCPUs (AMD EPYC).", "r²SCAN single point in our DFT code (150 atoms): 158 s on 60 vCPUs (Intel Xeon).", "r²SCAN single point in our DFT code (124 atoms): 168 s on 16 vCPUs (AMD EPYC)."]}